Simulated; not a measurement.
{"formula": "In4CrBr7", "space_group": "C2/m", "property": "electric field gradients and quadrupole couplings", "method": {"name": "r²SCAN+U+rVV10 (U = 1 eV on Cr)", "program": "dft", "known_error": "In our tests on 74 crystals, none a known magnet or with a U, 83 quadrupole couplings lay typically 10% from the measured ones, but small ones can be far off, and in four salts with nearly degenerate d orbitals Fe's Mössbauer splittings were mostly 1.6 to 3 times too large."}, "notes": ["The gradients are for atoms at rest. Vzz is the tensor's principal value of largest size. A coupling is the size of eQVzz/h, for the isotope's tabulated quadrupole moment Q (Stone, IAEA, INDC(NDS)-0833, 2021). A site's number counts its element's sites in the structure's order.", "Spin–orbit coupling is left out, which can move the gradients at and beside In. In our tests it moved some heavy elements' by next to nothing, and Bi's in Bi₂Se₃ by over half.", "The gradients are those of the magnetic state, whose order, uneven filling of the orbitals or slight distortion can give a site a gradient or an asymmetry that the structure's symmetry forbids. Where it makes a site's atoms differ, the largest is given. An NQR line leaves out the hyperfine field of that order, which would split it.", "The remaining notes are on the crystal's structure and ground state.", "r²SCAN+U+rVV10 can choose the wrong magnetic order, or give one to a crystal that really has none."], "caution": "Some of these results are doubtful; see the notes after them.", "values": {"sites": {"In1": {"Vzz_1e21_V_per_m2": 3.36, "asymmetry": 0.47, "isotope": "115In", "quadrupole_coupling_size_MHz": 62.8, "highest_NQR_line_MHz": 10.3}, "In2": {"Vzz_1e21_V_per_m2": -10.9, "asymmetry": 0.28, "isotope": "115In", "quadrupole_coupling_size_MHz": 203, "highest_NQR_line_MHz": 33.6}, "Cr": {"Vzz_1e21_V_per_m2": -2.95, "asymmetry": 0.28, "isotope": "53Cr", "quadrupole_coupling_size_MHz": 10.7, "highest_NQR_line_MHz": 5.41}, "Br1": {"Vzz_1e21_V_per_m2": 25.1, "asymmetry": 0.34, "Vzz_axis": "along b (towards a neighbouring Cr)", "isotope": "79Br", "quadrupole_coupling_size_MHz": 188, "highest_NQR_line_MHz": 95.6}, "Br2": {"Vzz_1e21_V_per_m2": 16.2, "asymmetry": 0.78, "Vzz_axis": "towards a neighbouring Cr", "isotope": "79Br", "quadrupole_coupling_size_MHz": 121, "highest_NQR_line_MHz": 66.4}, "Br3": {"Vzz_1e21_V_per_m2": -16.5, "asymmetry": 0.34, "Vzz_axis": "at 88° to its shortest bond (to Cr)", "isotope": "79Br", "quadrupole_coupling_size_MHz": 123, "highest_NQR_line_MHz": 62.6}, "Br4": {"Vzz_1e21_V_per_m2": 10.2, "asymmetry": 0.14, "Vzz_axis": "towards a neighbouring In", "isotope": "79Br", "quadrupole_coupling_size_MHz": 76.4, "highest_NQR_line_MHz": 38.3}}}, "structure": {"cell": {"a": 20.15, "b": 5.19, "c": 7.173, "beta": 106.26}, "sites": [["In", "4i", 0.3166, 0, 0.7792], ["In", "4i", 0.4253, 0, 0.3677], ["Cr", "2a", 0, 0, 0], ["Br", "2b", 0, 0.5, 0], ["Br", "4i", 0.0812, 0, 0.3419], ["Br", "4i", 0.1063, 0, 0.8722], ["Br", "4i", 0.2804, 0, 0.3246]], "relaxed_in": "r²SCAN+U+rVV10 (U = 1 eV on Cr)", "starting_structure": "a calculated one from the Alexandria database"}, "ground_state": {"method": "r²SCAN+U+rVV10", "program": "dft", "energy_above_hull_meV_per_atom": 49, "magnetic_order": "ferromagnetic", "kind_of_order_is_decided_in_this_method": false}, "notes_on_the_results": {"notes": ["By Löwdin's projections, Br1's p orbital along the axis of Vzz holds 1.68 electrons, and the two across it 1.85 each on average; Br2's p orbital along the axis of Vzz holds 1.71 electrons, and the two across it 1.84 each on average; Br3's p orbital along the axis of Vzz holds 1.86 electrons, and the two across it 1.73 each on average. These counts move charge from anions to cations, so they compare only between sites with like neighbours, and to about 0.03 electron. In our tests an imbalance of under 0.2 electron followed the gradient poorly.", "At In1, In2 and Cr, a coarser mesh of k-points may change the gradient by up to a quarter, or by 0.04 × 10²¹ V/m² where it is small.", "The remaining notes are on the crystal's structure and ground state.", "The magnetic order is undecided, since the lowest states are too close to rank with confidence.", "The electrons with a U may settle in several states, and this is the lowest that a search found in this cell.", "The crystal comes out as a metal with its U, which suits insulators: a U favours moments, and an order of charges or orbitals that would open a gap can be missed."]}, "run_times": {"this_property": ["r²SCAN+U+rVV10 single point with electric field gradients, 2 runs (12 atoms, spin-polarised): 56 s (280 k-points) and 1.8 min (576 k-points) on 16 vCPUs (Intel Xeon).", "r²SCAN+U+rVV10 single point (12 atoms, 280 k-points, spin-polarised): 72 s on 16 vCPUs (Intel Xeon).", "Together these used 63 vCPU-minutes."]}}